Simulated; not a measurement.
{"formula": "FeGa(BO3)2", "space_group": "R-3", "property": "magnetic ordering temperature, exchange couplings and magnons", "method": {"name": "r²SCAN+U (U = 2.5 eV on Fe) fit to collinear orders' energies, with a classical Monte Carlo", "program": "The DFT code and UppASD 6.0.2", "known_error": "On oxides and fluorides with a U it was mostly too low, and came within a quarter of the measured ordering temperature for 7 of 9 in our first test but only 1 of 11 in a second, where it gave 0.1 to 2 times the measured one, and it was far too high for a ferromagnetic iodide."}, "notes": ["The couplings are from the energies of collinear orders, with the relaxed crystal held. 20 runs were made, in cells of up to 40 atoms. The k-meshes have 30 to 75 points.", "The magnons are from linear spin-wave theory without anisotropy.", "The Curie–Weiss temperature is much rougher than an ordering temperature, and can have the wrong sign where couplings compete.", "A coupling's neighbours are the number of such pairs that an atom of its first site has, on average.", "With the same couplings, quantum spins S would have mean-field and Curie–Weiss temperatures (S + 1)/S times as large as these classical ones.", "With a U the couplings and magnons may still be too strong. Classical spins order too low, which can hide that in the temperature.", "The remaining notes are on the crystal's structure and ground state.", "In our tests on oxides, the gap in r²SCAN with a U missed measured ones by 0.5 eV on average, and was about as often too wide as too narrow.", "r²SCAN+U can choose the wrong magnetic order, or give one to a crystal that really has none."], "caution": "Some of these results are doubtful; see the notes after them.", "structure": {"cell": {"a": 4.605, "c": 14.382}, "sites": [["Fe", "3a", 0, 0, 0], ["Ga", "3b", 0, 0, 0.5], ["B", "6c", 0, 0, 0.248], ["O", "18f", 0.0046, 0.3012, 0.2486]], "relaxed_in": "r²SCAN+U (U = 2.5 eV on Fe)", "starting_structure": "a calculated one from the Alexandria database"}, "values": {"neel_temperature_K": 3.4, "mean_field_temperature_K": 8.1, "curie_weiss_temperature_K": -27, "model_keeps_the_order": true, "magnon_bandwidth_meV": 1.6, "fastest_magnon_speed_km_per_s": 0.83, "slowest_magnon_speed_km_per_s": 0.23, "mean_spins_with_what_they_induce_μB": {"Fe": 5.0}, "chief_couplings": [{"pair": "Fe–Fe", "distance_Å": 4.61, "neighbours": 6, "spins": "67% opposed", "J_meV": -0.67}, {"pair": "Fe–Fe", "distance_Å": 5.48, "neighbours": 6, "spins": "67% opposed", "J_meV": -0.36}, {"pair": "Fe–Fe", "distance_Å": 7.16, "neighbours": 6, "spins": "parallel", "J_meV": -0.03}, {"pair": "Fe–Fe", "distance_Å": 7.98, "neighbours": 6, "spins": "67% opposed", "J_meV": -0.1}, {"pair": "Fe–Fe", "distance_Å": 8.51, "neighbours": 12, "spins": "67% opposed", "J_meV": -0.01}, {"pair": "Fe–Fe", "distance_Å": 9.21, "neighbours": 6, "spins": "parallel", "J_meV": -0.01}]}, "ground_state": {"method": "r²SCAN+U", "program": "dft", "energy_above_hull_meV_per_atom": 5, "magnetic_order": "antiferromagnetic"}, "notes_on_the_results": {"notes": ["They are fitted to E = −Σ J e·e over pairs of unit vectors, so a positive J favours parallel spins. There are 7 couplings, out to 9.2 Å, which take in those of longer bonds. The fit misses the energies by 0.00 meV per spin, where those energies span 4.6 meV per spin.", "All of one atom's couplings add up to: Fe +2.08 meV. In such a sum each counts as positive where it favours this order. In the model, parallel spins lie 4.6 meV per spin above this order, with the structure held.", "In the model this order is stable against every small turn, so no spiral, canting or other order lies lower.", "Couplings that oppose this order cancel 54% of those that favour it. The Monte Carlo's figure is sensitive to errors in that share."]}, "run_times": {"this_property": ["r²SCAN+U single point, 18 runs (spin-polarised): from 9 s (20 atoms, 60 k-points) to 20 s (40 atoms, 36 k-points) on 16 vCPUs (AMD EPYC), summing to 3.9 min.", "r²SCAN+U single point, 2 runs (20 atoms, 50 k-points, spin-polarised): 9 to 13 s each on 4 vCPUs (AMD EPYC).", "UppASD, classical Heisenberg Monte Carlo temperature scan with the model's ground state and spin waves (2 spins and 42 couplings per cell, supercells of some thousands of spins): 18 s on 16 vCPUs (Intel Xeon).", "Together these used 69 vCPU-minutes."]}}